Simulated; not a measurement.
{"formula": "BPO4", "space_group": "I-4", "property": "relaxed structure and ground state", "method": {"name": "BEEF-vdW", "program": "VASP 6.6.1", "in_general": "The crystal is relaxed with density functional theory in VASP, a plane-wave PAW code, using BEEF-vdW, a nonlocal van der Waals functional that was trained on molecules, solids and surfaces, with spin. DFT starts from a learned potential's guess (PET-MAD or PET-OMat) where that lies near the starting structure, and from the starting structure too where the guess goes far. A few collinear magnetic orders are tried wherever a moment survives, and the relaxation keeps the starting symmetry unless such an order lowers it. All this is at 0 K, for perfectly ordered crystals, without zero-point energy, spin–orbit coupling or a Hubbard U. VASP gives the energies, forces and stresses, and our own optimiser moves the atoms and the cell, with the stress corrected for the finite cutoff."}, "structure": {"cell": {"a": 4.398, "c": 6.706}, "sites": [["B", "2a", 0, 0, 0], ["P", "2c", 0, 0.5, 0.25], ["O", "8g", 0.1373, 0.2418, 0.1233]], "relaxed_in": "BEEF-vdW", "starting_structure": "a measured one from the Crystallography Open Database", "before_relaxation": {"space_group": "I-4", "cell": {"a": 4.332, "c": 6.64}, "sites": [["B", "2a", 0, 0, 0], ["P", "2c", 0, 0.5, 0.25], ["O", "8g", 0.138, 0.24, 0.119]]}}, "values": {"volume_Å3_per_atom": 10.81, "density_g_per_cm3": 2.71, "formation_energy_eV_per_atom": -2.253, "band_gap_eV": 7.46, "least_direct_gap_eV": 7.65, "magnetic_order": "none"}, "measured": ["Measured at an unlisted temperature: a = 4.332 Å and c = 6.640 Å (Zeitschrift für Physikalische Chemie, Abteilung B: Chemie der Elementarprozesse, Aufbau der Materie 24, 215, 1934; COD 1010299). Cells that old were often given in kX units, and so may be 0.2% too short. The relaxed volume is 4.1% larger. In the measured cell, the relaxed fractional coordinates put every atom within 0.03 Å of its measured place."], "notes_on_the_results": {"notes": ["Relaxed BPO₄: space group I-4, 6 atoms in the primitive cell, 10.81 Å³ per atom, 2.71 g/cm³", "Neighbours: B has 4 O at 1.48 Å. P has 4 O at 1.54 Å. O has 1 B at 1.48 Å and 1 P at 1.54 Å (B–O–P 133°).", "Formation energy: −2.253 eV per atom, from α-rhombohedral B (space group R-3m), black P (space group Cmce; measured enthalpies start from red P or else from white P, which lies higher) and O₂ molecules.", "Magnetism: no moments survive from a start with parallel spins.", "Band gap (BEEF-vdW): 7.46 eV, indirect, from the zone-boundary point k = (0, 0, 1) to Γ. The least direct gap is 7.65 eV, at Γ. Here k is in the reciprocal axes of the conventional cell."]}, "run_times": {"this_calculation": ["VASP, BEEF-vdW single point, 2 runs (6 atoms): 16 s (4×4×4 k-mesh, spin-polarised, light settings) and 26 s (300 k-points) on 16 vCPUs.", "The learned potential PET-OMat, finite-difference Hessian to precondition DFT's relaxation (6 atoms): 10 s on 4 vCPUs (AMD EPYC).", "VASP, BEEF-vdW relaxation (6 atoms, 4×4×4 k-mesh, 4 steps): 44 s on 16 vCPUs (Intel Xeon).", "VASP, BEEF-vdW single point with band energies (6 atoms, 128 k-points, bands at 132 k-points): 23 s on 16 vCPUs (Intel Xeon).", "Together these used 30 vCPU-minutes."]}}